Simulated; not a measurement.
{"formula": "NaAlI4", "space_group": "Pnma", "property": "surface energy and band edges", "of": {"face": "(0 1 1)", "termination": "I, with I at 0.55 Å and I at 0.66 Å beneath it as cut"}, "method": {"name": "r²SCAN+rVV10 on a slab, with HSE06 for the band edges that are marked so", "program": "dft", "known_error": "In our tests on ten faces, ionisation energies were on average 0.4 eV off in HSE06 and 0.8 in r²SCAN, and up to 1.1 and 1.7 too low (MgO), and seven faces' affinities 0.3 and 0.4 eV off on average, and up to 0.9 and 1.2; the surface energy is untested."}, "notes": ["The cut breaks 2.4 Na–I (3.30 Å) bonds per nm², for the two new faces together.", "The slab is bare and stoichiometric. A learned potential (PET-OMat) chose its cut and starting positions, from which r²SCAN+rVV10 relaxed it, with its middle held. A reconstruction may have been missed.", "The remaining notes are on the crystal's structure and ground state.", "The gap of a halide in r²SCAN+rVV10 is typically 25 to 35% too narrow, by our tests.", "With spin–orbit coupling a gap in r²SCAN+rVV10 is usually too narrow, so it needn't be nearer the real one than the gap without."], "caution": "The crystal's structure or ground state is in some doubt; see the notes after the results.", "values": {"surface_energy_J_per_m2": 0.11, "ionisation_energy_eV": 6.55, "electron_affinity_eV": 2.59, "ionisation_energy_hse06_eV": 6.93, "electron_affinity_hse06_eV": 2.45, "gap_at_face_eV": 3.95, "tensile_surface_stress_averaged_over_directions_N_per_m": 0.0, "outer_atoms_move_out_from_slab_middle_A": {"I": -0.13}}, "structure": {"cell": {"a": 14.714, "b": 8.063, "c": 8.014}, "sites": [["Na", "4c", 0.1523, 0.25, 0.0532], ["Al", "4c", 0.3986, 0.25, 0.3026], ["I", "4c", 0.0367, 0.25, 0.3855], ["I", "4c", 0.4483, 0.25, 0.6075], ["I", "8d", 0.2023, 0.4987, 0.7399]], "relaxed_in": "r²SCAN+rVV10", "starting_structure": "a measured one from the Crystallography Open Database", "slab": {"atoms": 72, "thickness_A": 17.1, "surface_cell": {"a": 11.37, "b": 14.71, "gamma": 90.0}}}, "ground_state": {"method": "r²SCAN+rVV10", "program": "dft", "energy_above_hull_meV_per_atom": 0, "magnetic_order": "none"}, "notes_on_the_results": {"notes": ["The values leave out spin–orbit coupling, which takes the crystal's gap from 3.95 to 3.79 eV, and can move both band edges.", "The remaining notes are on the crystal's structure and ground state.", "The ground state's band edges weren't searched for again with spin–orbit coupling, so its gap with that may be too wide."]}, "run_times": {"this_property": ["The learned potential PET-OMat, first guess at the structure, which DFT may not use (24 atoms): 13 s on 4 vCPUs (AMD EPYC).", "The learned potential PET-OMat, screening and relaxations of candidate slabs, 3 runs (at most 128 atoms): from 90 s (1 face) to 12 min (13 faces) on 16 vCPUs (AMD EPYC), summing to 17 min.", "r²SCAN+rVV10 relaxation in a fixed cell, 3 runs (4 k-points, cell with vacuum): from 5 s (48 atoms, 5 steps) to 6 s (72 atoms, 5 steps) on one H100 GPU, summing to 17 s.", "r²SCAN+rVV10 relaxation in a fixed cell, 2 runs (4 k-points, cell with vacuum): 60 s (48 atoms, 5 steps) and 1.9 min (72 atoms, 9 steps) on 16 vCPUs (Intel Xeon).", "r²SCAN+rVV10 relaxation in a fixed cell (24 atoms, 4 k-points, cell with vacuum, 5 steps): 1.9 min on 4 vCPUs (Intel Xeon Platinum 8124M).", "r²SCAN+rVV10 single point, 7 runs: from 26 s (24 atoms, 20 k-points) to 77 s (48 atoms, 4 k-points, cell with vacuum) on 4 vCPUs, summing to 5.3 min.", "r²SCAN+rVV10 single point (72 atoms, 4 k-points, cell with vacuum): 4 s on one H100 GPU.", "r²SCAN+rVV10 single point, 4 runs (cell with vacuum): from 16 s (48 atoms, 2 k-points) to 59 s (48 atoms, 9 k-points) on 16 vCPUs, summing to 2.0 min.", "r²SCAN+rVV10 single point with band energies, 3 runs (cell with vacuum): from 60 s (48 atoms, 9 k-points, bands at 16 k-points) to 5.3 min (72 atoms, 4 k-points, bands at 12 k-points) on 16 vCPUs, summing to 9.7 min.", "r²SCAN+rVV10 single point with band energies (24 atoms, 8 k-points, bands at 1 k-point): 21 s on 4 vCPUs (Intel Xeon Platinum 8488C).", "HSE06 single point with band energies (24 atoms, 8 k-points, bands at 1 k-point): 31 s on 32 vCPUs (Intel Xeon).", "HSE06 single point, 3 runs (cell with vacuum): from 38 s (24 atoms, 4 k-points) to 4.4 min (48 atoms, 2 k-points) on 16 vCPUs, summing to 7.3 min.", "Together these used 11 vCPU-hours and 21 s of an H100.", "These runs were for 3 cuts of its faces together."]}}